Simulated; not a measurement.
{"material": "amorphous La₃₉Hf₃₂Al₂₉ oxide", "nominal_atomic_percent": {"Al": 10.9, "Hf": 12.03, "La": 14.66, "O": 62.41}, "how_its_cells_were_made": "The learned potential PET-MAD-S 1.6 cooled 6 melts of about 102 atoms (starting temperature 4300 to 4500 K) at 95 to 99 K/ps, with its pressure corrected to DFT's, to 45% of their starting temperature, and then to 300 K in a few ps. VASP, in r²SCAN+rVV10 without spin, then relaxed each glass's atoms and volume at 0 K. Springs kept the hot anions from pairing. So fast a quench leaves more disorder than a real glass has, and the composition may really crystallise or unmix.", "cell": "Number 5 of 6. One cell's values scatter about the glass's.", "atoms_in_the_cell": {"Al": 11, "Hf": 13, "La": 15, "O": 65}, "structure": {"method": "A learned potential's quench, last relaxed in r²SCAN+rVV10 by our DFT code.", "cubic_cell_side_angstrom": 11.259, "positions_angstrom": {"Al": [[1.32, 9.28, 9.6], [7.22, 1.75, 6.31], [9.84, 1.34, 3.06], [2.28, 4.81, 1.65], [7.2, 1.31, 1.19], [9.98, 3.04, 5.65], [5.6, 10.56, 6.59], [7.17, 7.82, 7.72], [4.3, 2.45, 1.71], [7.51, 3.34, 9.59], [0.78, 7.76, 6.71]], "Hf": [[3.97, 7.87, 7.29], [6.33, 7.43, 4.33], [5.08, 0.06, 3.25], [4.53, 5.71, 9.51], [2.34, 3.02, 10.61], [0.24, 1.28, 8.3], [3.66, 10.91, 9.31], [1.47, 2.22, 3.27], [4.4, 3.64, 4.55], [9.76, 6.63, 5.09], [8.43, 6.84, 1.42], [8.01, 9.94, 2.39], [5.04, 5.43, 1.82]], "La": [[7.89, 4.13, 3.29], [2.33, 0.01, 5.97], [4.81, 8.63, 0.51], [10.43, 3.35, 0.6], [4.52, 2.64, 7.97], [9.4, 9.43, 10.6], [2.79, 7.36, 3.9], [6.84, 4.96, 6.78], [10.1, 5.9, 8.96], [1.74, 4.38, 6.79], [9.37, 10.3, 6.84], [1.78, 10.81, 1.24], [0.36, 7.12, 1.29], [11.22, 9.54, 3.94], [7.11, 0.18, 9.34]], "O": [[9.71, 5.27, 1.75], [5.8, 2.53, 5.67], [2.17, 1.91, 7.57], [9.07, 4.05, 9.9], [7.32, 2.43, 7.99], [10.3, 8.4, 5.93], [7.24, 8.49, 0.99], [7.02, 5.44, 1.52], [8.07, 11.04, 0.6], [5.38, 1.21, 1.21], [11.19, 1.31, 1.88], [6.02, 4.26, 9.2], [8.17, 9.07, 8.58], [1.01, 4.0, 2.52], [9.75, 0.22, 8.88], [10.88, 3.03, 7.16], [3.62, 1.56, 9.98], [0.34, 9.21, 11.08], [3.91, 1.81, 3.41], [1.6, 8.97, 5.55], [7.28, 2.08, 10.78], [10.79, 2.41, 4.19], [0.5, 8.27, 8.42], [3.46, 4.95, 3.26], [3.76, 4.01, 0.78], [1.23, 4.64, 0.09], [4.01, 10.14, 2.14], [2.5, 1.96, 1.29], [1.49, 8.85, 2.42], [6.61, 9.32, 3.7], [0.04, 0.2, 6.55], [5.36, 10.27, 10.18], [0.57, 2.33, 10.07], [5.85, 9.0, 7.28], [11.26, 6.93, 3.84], [5.55, 3.53, 2.62], [3.39, 7.26, 9.14], [11.1, 6.13, 6.7], [4.62, 7.67, 5.33], [8.62, 2.24, 2.05], [5.08, 6.32, 11.25], [8.14, 6.33, 8.21], [2.35, 6.77, 6.54], [5.03, 0.39, 7.89], [5.06, 7.23, 2.68], [2.36, 3.06, 4.95], [9.64, 8.67, 2.02], [2.84, 9.53, 10.61], [1.43, 11.0, 9.1], [6.07, 5.25, 4.54], [2.6, 6.53, 1.54], [9.2, 4.66, 5.37], [1.55, 0.19, 3.73], [8.27, 6.78, 3.54], [9.59, 7.11, 10.96], [9.41, 10.98, 3.57], [3.09, 4.27, 9.15], [7.6, 7.32, 5.99], [4.65, 10.89, 5.18], [5.6, 6.65, 7.98], [4.15, 4.42, 6.44], [7.21, 0.03, 6.58], [6.98, 0.44, 2.84], [8.53, 2.15, 5.32], [3.3, 9.71, 7.67]]}}, "density": {"method": "The volume that VASP's r²SCAN+rVV10 gave after the learned potential's quench.", "known_error": "It was 4% from the measured density (root mean square) in 45 oxide glasses and dense films.", "g_per_cm3": 6.68}, "thermal_conductivity": {"method": "Calculated by the harmonic theory of Allen and Feldman, in r²SCAN+rVV10 without spin, by our plane-wave PAW DFT code. That relaxed the cell's atoms again at its volume, to 0.003 eV/Å, and found its force constants by perturbation theory, at 500 eV and Γ. They were interpolated to 4×4×4 wavevectors, with the long-ranged forces of the Born charges. A mode's diffusivity sums its couplings to the others by the heat flux, and we gave that sum's delta function a Gaussian's standard deviation of 1 meV, which is four spacings of the lower half of the modes. The modes have Bose–Einstein statistics, and the structure is frozen at every temperature. Anharmonicity, the long free paths of sound waves, any electrons' heat and a film's interfaces are left out.", "known_error": "It usually reads low, and it failed its check on films. For about 55 bulk oxide glasses at room temperature, it gave a median 0.8 of the measured value, and 0.65 to 1.1 for eight in ten. About a quarter of those were measured as diffusivities, which we multiplied by our own heat capacities. For 19 oxide and nitride films the median was 0.8 too, but that range was 0.5 to 1.6, and it predicted the changes between one laboratory's films no better than assuming none. In–Zn and In–Ga–Zn oxides read 0.45 to 0.75, and no oxide of Hf or Zr could be checked. Other temperatures are nearly unchecked, and the cold values can be much lower still, as Si₃N₄'s was at 100 K.", "at_300_k_w_per_m_k": 0.749, "along_x_y_and_z_at_300_k_w_per_m_k": [0.773, 0.729, 0.746], "by_temperature_w_per_m_k": {"100 K": 0.37, "150 K": 0.513, "200 K": 0.619, "250 K": 0.696, "300 K": 0.749, "400 K": 0.816, "500 K": 0.853, "600 K": 0.874}}, "dielectric_response": {"method": "Perturbation theory in r²SCAN+rVV10 by our DFT code, on a shifted 2×2×2 mesh, with the ions' part from the harmonic modes at Γ. One soft mode can dominate that part in a cell.", "known_error": "These weren't themselves checked against measurements. In 356 oxide cells both constants were a median 2% above those of a method in VASP, whose static constant erred by about 25% against measured oxides. That one was 1.6 to 1.8 times too high for five of nine films with much La or Zr, and only 0.4 to 0.6 of the four highest measured constants, those of Nb₂O₅, SrTa₂O₆, LaLuO₃ and a bismuth borate.", "electronic_dielectric_constant": 3.93, "static_dielectric_constant": 19.4, "mean_born_charges_e": {"Al": 2.84, "Hf": 4.77, "La": 4.08, "O": -2.38}}, "run_times": ["r²SCAN+rVV10 relaxation, perturbation theory with a field and Allen–Feldman sums in our DFT code (104 atoms): 736 s on 16 vCPUs (AMD EPYC)."]}